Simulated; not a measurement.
{"formula": "Si3N4", "space_group": "P6_3/m", "property": "point defect", "of": {"defect": "S on N's site", "site": ["N", "2c", "1/3", "2/3", 0.25]}, "method": {"name": "HSE06 supercell at one k-point, with the atoms relaxed from where r²SCAN left them after a search in PBEsol, and corrected for its size, with r²SCAN's changes of energy in a larger supercell of 168 atoms", "program": "VASP 6.6.1, with our DFT code for the band gap and the permittivities, and pydefect 0.10.1 for the correction", "known_error": "Twenty donors' levels were 0.13 eV from measured ones on average, but the eight deeper than 0.1 eV were 0.3 off and the worst 1.2; those tests had no larger supercell and no relaxation in the hybrid."}, "notes": ["Only the nearest neighbours are listed, so longer bonds may be left out. An element's sites are numbered in the order in which the structure lists them.", "The remaining notes are on the crystal's structure and ground state.", "The gap in r²SCAN is typically 20 to 30% too narrow, by our tests."], "caution": "Some of these results are doubtful; see the notes after them.", "values": {"host_band_gap_eV": 5.77, "stable_charges": [1, -1], "transition_levels": [{"charges": "+1/-1", "above_valence_band_eV": 3.93, "below_conduction_band_eV": 1.84}]}, "structure": {"cell": {"a": 7.606, "c": 2.906}, "sites": [["Si", "6h", 0.1755, 0.4061, 0.25], ["N", "2c", "1/3", "2/3", 0.25], ["N", "6h", 0.3303, 0.2991, 0.25]], "relaxed_in": "r²SCAN", "starting_structure": "a measured one from the Crystallography Open Database"}, "ground_state": {"method": "r²SCAN", "program": "our DFT code", "energy_above_hull_meV_per_atom": 0, "magnetic_order": "none"}, "notes_on_the_results": {"notes": ["Charges from +1 to −1 were calculated, in a supercell of 84 atoms whose images lie 9.6 Å apart. There, at one mean-value k-point, away from Γ, VASP relaxed 27 defect structures with PBEsol, and then, with r²SCAN, the best at each charge that the defect held. A relaxation stops, often at its first step in the second functional, once it is predicted to gain under 4 meV more in the first or 8 meV in the second, and that gain is counted. One that runs out of steps may have up to 50 meV left. The size correction (after Kumagai and Oba) uses a static permittivity of 7.7. Each of two sites of N had its own search through the charges. The numbers here are for the site N1, on which the defect costs least in r²SCAN, to within 0.05 eV, at a charge of −1.", "VASP then relaxed the perfect cell and three of the defect's structures in HSE06, on the same lattice. The perfect cell's atoms hardly moved. The valence-band top is the perfect cell's highest level, moved by r²SCAN's step from its k-point to the true top, and the gap of 5.8 eV is HSE06's by our DFT code.", "With r²SCAN, VASP also relaxed the states that are stable or nearly so in a larger supercell, of 168 atoms whose images lie 13.2 Å apart, and corrected them likewise. That changed their energies by +0.02 eV at +1, +0.03 eV at 0 and +0.05 eV at −1. HSE06 wasn't run in that cell, and its energies at those charges are given the same changes.", "As the Fermi level rises through the gap, the defect's charge goes from +1 to −1. (+1/−1) lies 3.93 eV above the valence-band top and 1.84 eV below the conduction-band bottom. It takes more than one electron at once (negative U), and there the charge 0 lies 0.25 eV higher.", "Counting from the valence-band top, the study from r²SCAN's energies, in the same gap, has (+1/−1) at 3.95 eV.", "At a charge of +1, it has 3 Si at 2.10 Å, where N had 3 Si at 1.73 Å. At a charge of −1, it has 2 Si at 2.05 Å, where N had 3 Si at 1.73 Å, and one Si atom has moved 1.6 Å away from the defect's site.", "The defect's own relaxation in HSE06 gained 0.00 eV at +1, 0.02 eV at 0 and 0.00 eV at −1.", "The following capture's numbers are only for information, and aren't settled, since one of its two states isn't counted as stable. At a charge of −1 the defect can capture a hole from the valence-band top, which frees 3.68 eV. The atoms then move, by 9.5 amu^½ Å in mass-weighted distance, and give 1.21 eV to phonons, so the emission peaks at 2.47 eV. Of that relaxation, 0.19 eV is the correction for the cell's size, mostly for the ions' polarisation beyond it. The motion and its forces are only those within the cell. By the forces that set off that motion, the phonons' mean energy is 73 meV, and so the Huang–Rhys factor is 17. That makes the band 0.70 eV wide at half its height in the cold, and 0.74 eV at 300 K. The two states' parabolas cross 1.3 eV up, which is the classical barrier to capture without light. Any error in HSE06's gap passes into these energies. This capture is at the level (0/−1), 3.68 eV above the valence-band top and 2.09 eV below the conduction-band bottom. That isn't among the levels above, since the state at a charge of 0 misses being stable by 0.25 eV where it comes nearest. In that state, with one unpaired electron and 56% of the atoms' spin on one Si, it has 2 Si at 2.05 Å, where N had 3 Si at 1.73 Å, and one Si atom has moved 1.2 Å away from the defect's site.", "The levels on the other site are only for information, and are from r²SCAN's energies in the first supercell, counted from HSE06's valence-band top. On N2 it costs 0.26 eV more in mid-gap, and has (+1/−1) at 4.22 eV; (−1/−2) at 4.30 eV; (−2/−3) at 4.62 eV.", "HSE06 often makes so wide a gap too narrow, by a few tenths of an eV or, in the widest, by over 2 eV, so levels may lie further from one edge or both than is given, and one just inside the true gap may be missed."]}, "run_times": {"this_property": ["Our DFT code, r²SCAN single point (14 atoms, 72 k-points): 5 s on 4 vCPUs (AMD EPYC).", "Our DFT code, HSE06 single point with band energies (14 atoms, 63 k-points, bands at 6 k-points): 34 s on 16 vCPUs (AMD EPYC).", "Our DFT code, r²SCAN single point with band energies (14 atoms, 160 k-points, bands at 4 k-points): 6 s on 4 vCPUs (AMD EPYC).", "Our DFT code, r²SCAN DFPT Γ-point phonons, permittivity and Born charges with their ground state (14 atoms, 72 k-points, 72-point k-mesh for the density and further k-points of its own for the field's response): 18 s on 16 vCPUs (AMD EPYC).", "pydefect, finite-size charge corrections, 32 runs: 2 to 3 s each on 4 vCPUs, summing to 65 s.", "Its runs, timed or not, include those on the perfect crystal, and the semilocal search for the defect's structures."]}}